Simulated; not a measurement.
{"what": "The least recoil energy that knocks HfS off a surface, as in sputtering and in the ion step of plasma atomic layer etching", "surface": "a rearranged form of bare monoclinic HfO₂(001), then modified (O replaced by S: 9 in the cell, or 8.5 per nm²)", "kick": "It's given to the group HfS, led by its Hf, with ligands that it shared with its neighbours, along the outward normal. All its atoms get the same velocity, whereas a real collision usually hits one. Of a recoil of the Hf alone, only 85% would be the motion of the group as a whole, so its threshold could be quite different.", "series": "Other records change the material, its ending, the modifier, its coverage, the kicked atoms or the angle.", "method": "Born–Oppenheimer molecular dynamics in plane-wave PAW DFT, with r²SCAN in VASP, a cutoff of 400 eV and no dipole correction. It has Γ alone, Gaussian smearing of 0.08 eV, whose free energy it follows, and the PAW files Hf_pv, O and S.", "search": "The kicked atoms are given one common velocity, and the rest start still, at 0 K. Velocity Verlet moves them on VASP's forces, with no thermostat and a time step that keeps each move under about 0.1 Å. As bonds stretch, the electrons are solved again from spin-polarised starts, and a lower state is taken. A trial near the threshold then goes back to about where that state became the lower. The energy that it still gains is added to the outward motion of the kicked atoms and their ligands. A trial ends once the leading atom has turned back, or has come clear, with whatever it carries, by 2.5 Å more than the covalent radii's sum and at least 4 Å, or by 0.8 Å less once it's over the whole slab and pulled by under 0.2 eV/Å. One that does neither in 1.6 ps or 700 steps, or that nears the slab's next image, counts as not leaving. One that is clear counts as leaving if it has energy to spare. That is its kinetic energy along the normal, less the binding that remains and the numerical drift of the total energy, of which a hot molecule, or one with atoms that weren't kicked, is charged only its rise's share. The binding comes from the slab and the fragment calculated apart, each neutral and as it stands. Kicks are tried until one that takes it off and one that doesn't lie within 6%. That assumes that a stronger kick never does less, which can fail where the atom runs into others or can take them with it. Where that seemed likely, a weaker kick was tried too.", "limits": "This is one site and one direction, and counts only the first flight. What leaves is taken to be neutral, and the electrons stay in their lowest state that was found. Their total spin is free to change, which a real flight may be too quick for, and would then cost more. There are no vibrations, which would spread the threshold, and no spin–orbit coupling, which would lower it for a heavy open-shell atom. It isn't the ion energy at which sputtering begins, since an ion passes on only part of its energy, and that has to be turned outwards.", "check_against_measurements": "Three thresholds in r²SCAN were checked against electron-beam damage. A threshold's largest part is the energy to free an atom, which was checked by 24 elements' cohesive energies, without zero-point or spin–orbit terms. In r²SCAN those are a mean of 0.36 eV (6%) off, and the differences between elements 0.51 eV (25%), of which 94% have the right sign. The three thresholds meet the marks that were set beforehand, and those differences miss theirs, of 20%. Neither check has a surface of this sort, so it's unchecked.", "slab": "Hf₃₂O₅₅S₉, over 106 Å². The slab was cut from the bulk crystal, with 4 trilayers, of which the lowest is held. Its back is bare and relaxed. All that, and any count in its name, describes the surface as it was first made. A further search with nothing added, on learned potentials and then in DFT, found a rearranged form, which is the start here. Its energy against the first, in eV a cell, is -0.35 in r²SCAN+rVV10, -0.07 in RPBE and -0.15 in rev-vdW-DF2. Back bonds broken: 2 Hf–O. New ones: 2 Hf–O. A real surface needn't have this form. The modified layer is the lowest, in r²SCAN+rVV10 in our DFT code, of those that learned potentials proposed after 9,477 trial structures. A plasma leaves a layer that is less ordered, and often thicker. Its lattice is r²SCAN+rVV10's, from our DFT code. Its free atoms were relaxed in r²SCAN in VASP, to a largest force of 0.04 eV/Å.", "threshold_in_r²SCAN": {"eV": 15.1, "between_eV": [14.77, 15.58], "found": "where the spare energy vanishes, by interpolation", "the_Hf_leaves_just_above_it_as": "HfS₂"}, "the_kicked_atoms": {"about": "In r²SCAN, before the kick. Bonds are judged by distance, up to 1.25 times the covalent radii's sum, but none is counted between a compound's cations, and only one for an H on a non-metal. Bader's charges scatter by about 0.1 e between like atoms.", "kicked_mass_Da": 210.6, "depth_of_the_Hf_under_the_highest_atom_Å": 1.38, "bonds_to_the_rest_Å": {"Hf–O": [2.15, 2.19], "Hf–S": [2.43, 2.51, 2.67], "S–Hf": [2.41]}, "bonds_within_the_group_Å": {"Hf–S": [2.4]}, "in_the_way": "Going straight, a kicked Hf would pass 1.99 Å from S 95. They're 2.43 Å apart at rest, and their covalent radii sum to 2.80. That atom is carried off too.", "Bader_charges_e": {"the_kicked_Hf": 2.27, "the_whole_group": 1.25, "mean_of_the_atoms_that_hold_it": {"Hf": 2.38, "O": -1.33, "S": -1.1}}, "the_slab's_gap_on_these_k_points_eV": 2.51}, "frozen_removal_energy": {"about": "The energy to take the kicked atoms far away with every atom frozen, theirs and the slab's, as single points on the r²SCAN structure. The slab and the free atoms are each neutral, and each the lowest that a few starting spins led to. The other methods start from r²SCAN's electronic states, and only rVV10 has long-range dispersion. Nothing relaxes, so it's more than a desorption energy.", "eV": {"r²SCAN": 14.71, "r²SCAN+rVV10": 15.21, "PBEsol": 14.44, "RPBE": 12.36, "HSE06": 14.68}, "the_methods": "agree that it costs energy", "spread_eV": 2.84, "spread_%_of_r²SCAN's": 19.3, "moments_in_r²SCAN_μB": {"free HfS": 0, "the slab that is left": 2.0}}, "trials_in_r²SCAN": [{"kick_eV": 14.77, "outcome": "HfS₂ comes clear, but would fall back", "after_fs": 492, "steps_calculated": 167, "highest_rise_of_the_group's_centre_Å": 5.48, "binding_that_remains_eV": 0.15, "spare_eV": -0.33, "drift_of_the_total_energy_%_of_the_kick": 3.9}, {"kick_eV": 15.58, "outcome": "HfS₂ leaves", "after_fs": 341, "steps_calculated": 117, "highest_rise_of_the_group's_centre_Å": 5.99, "kinetic_energy_along_the_normal_eV": 0.97, "binding_that_remains_eV": 0.2, "spare_eV": 0.56, "drift_of_the_total_energy_%_of_the_kick": 2.4}, {"kick_eV": 20.9, "outcome": "HfS₂ leaves", "after_fs": 206, "steps_calculated": 78, "highest_rise_of_the_group's_centre_Å": 6.08, "kinetic_energy_along_the_normal_eV": 6.17, "binding_that_remains_eV": 0.08, "spare_eV": 5.93, "drift_of_the_total_energy_%_of_the_kick": 0.9}], "the_slowest_flight_that_left": {"about": "In r²SCAN, after the kick of 15.58 eV. The rise, the kinetic energy and the pull are along the normal, for the centre of mass of the kicked atoms with any ligands that hung on them, less any that have broken away. Their moment is that within the PAW spheres, which hold only part of it.", "columns": ["fs", "rise_Å", "kinetic_energy_eV", "the_cell's_potential_energy_eV", "pull_back_eV_per_Å", "moment_μB"], "rows": [[14.91, 0.55, 13.72, 1.67, 5.28, 0.0], [30.39, 1.07, 11.19, 3.05, 3.97, 0.0], [47.0, 1.58, 9.52, 4.45, 2.86, 0.0], [61.85, 2.01, 8.32, 5.75, 2.88, 0.0], [82.85, 2.55, 6.61, 7.1, 3.28, 0.0], [103.84, 3.04, 5.13, 8.12, 2.53, 0.0], [127.84, 3.53, 4.14, 9.51, 2.18, 0.0], [154.84, 4.01, 2.64, 10.67, 3.87, 0.0], [196.84, 4.53, 1.35, 11.46, -2.0, 0.0], [238.84, 5.03, 1.19, 10.79, 2.75, 0.0], [289.84, 5.53, 1.37, 10.94, 0.56, 0.0]], "hardest_pull_eV_per_Å": 5.34, "at_a_rise_of_Å": 0.64, "as_HfS₂_comes_clear": {"angle_from_the_normal_deg": 39, "kinetic_energy_of_its_sideways_motion_eV": 0.65, "kinetic_energy_of_its_rotation_and_vibration_eV": 0.56, "kinetic_energy_of_the_slab_eV": 2.67, "largest_move_of_an_atom_of_the_slab_Å": 0.95}}, "tests_of_the_method": {"The frozen removal energy in r²SCAN on a shifted 2×2 mesh": {"eV": 14.79, "difference_eV": 0.08, "difference_%": 0.5}}, "structure": {"about": "In Å, with atoms counted from 0.", "cell": [[10.179, 0.0, 0.0], [0.0, 10.368, 0.0], [0.0, 0.0, 24.6]], "symbols": ["O", "O", "O", "O", "O", "O", "O", "O", "Hf", "Hf", "Hf", "Hf", "Hf", "Hf", "Hf", "Hf", "O", "O", "O", "O", "O", "O", "O", "O", "O", "O", "O", "O", "O", "O", "O", "O", "Hf", "Hf", "Hf", "Hf", "Hf", "Hf", "Hf", "Hf", "O", "O", "O", "O", "O", "O", "O", "O", "O", "O", "O", "O", "O", "O", "O", "O", "Hf", "Hf", "Hf", "Hf", "Hf", "Hf", "Hf", "Hf", "O", "O", "O", "O", "O", "O", "O", "O", "O", "O", "O", "O", "O", "Hf", "Hf", "Hf", "Hf", "Hf", "Hf", "Hf", "Hf", "S", "O", "S", "S", "S", "S", "S", "O", "S", "S", "S"], "positions": [[4.043, 3.686, 2.0], [4.043, 8.87, 2.0], [9.132, 3.686, 2.0], [9.132, 8.87, 2.0], [1.29, 1.035, 2.263], [1.29, 6.219, 2.263], [6.38, 1.035, 2.263], [6.38, 6.219, 2.263], [2.806, 4.949, 2.895], [2.806, 10.134, 2.895], [7.896, 4.949, 2.895], [7.896, 10.134, 2.895], [0.106, 2.399, 3.099], [0.106, 7.583, 3.099], [5.196, 2.399, 3.099], [5.196, 7.583, 3.099], [1.55, 3.67, 3.667], [1.55, 8.854, 3.667], [6.64, 3.67, 3.667], [6.64, 8.854, 3.667], [3.633, 1.3, 3.998], [3.633, 6.484, 3.998], [8.723, 1.3, 3.998], [8.723, 6.484, 3.998], [3.913, 3.969, 4.575], [3.916, 9.166, 4.584], [9.001, 3.981, 4.577], [9.0, 9.161, 4.607], [0.88, 1.57, 4.986], [0.882, 6.762, 4.965], [5.978, 1.583, 4.954], [5.975, 6.778, 4.963], [2.47, 2.793, 5.454], [2.467, 7.98, 5.444], [7.566, 2.795, 5.45], [7.53, 8.025, 5.482], [4.76, 0.247, 5.812], [4.759, 5.416, 5.788], [9.849, 0.218, 5.844], [9.815, 5.436, 5.809], [1.165, 4.119, 6.301], [1.191, 9.273, 6.348], [6.276, 4.102, 6.317], [6.309, 9.374, 6.332], [3.201, 1.28, 6.73], [3.202, 6.466, 6.669], [8.327, 1.325, 6.729], [8.289, 6.521, 6.727], [3.543, 3.8, 7.129], [3.593, 9.016, 7.143], [8.669, 3.862, 7.134], [8.649, 9.061, 7.213], [0.537, 1.013, 7.657], [0.492, 6.262, 7.632], [5.633, 1.132, 7.585], [5.605, 6.25, 7.559], [2.043, 4.927, 8.026], [2.061, 10.051, 8.113], [7.081, 4.883, 8.089], [7.135, 10.211, 8.158], [4.28, 2.352, 8.487], [4.379, 7.581, 8.414], [9.523, 2.455, 8.424], [9.316, 7.54, 8.467], [0.734, 3.804, 9.059], [5.534, 4.004, 9.057], [5.86, 8.858, 8.955], [2.939, 1.045, 9.355], [2.934, 6.324, 9.244], [8.263, 1.157, 9.39], [7.847, 6.355, 9.32], [3.131, 3.707, 9.756], [3.106, 8.855, 9.735], [8.2, 3.768, 9.682], [8.224, 8.99, 9.808], [5.26, 6.768, 10.283], [0.316, 1.622, 10.327], [1.5, 3.145, 10.982], [1.799, 7.458, 10.64], [7.626, 2.432, 11.156], [6.498, 8.263, 10.893], [3.457, 0.068, 11.204], [4.516, 4.97, 10.658], [9.633, -0.151, 10.695], [8.674, 5.544, 11.044], [4.897, 9.033, 12.524], [10.799, -1.446, 9.157], [2.531, 5.556, 12.112], [-0.499, 3.773, 12.392], [1.265, 9.277, 12.205], [8.218, 10.847, 12.508], [7.929, 7.204, 12.555], [10.204, 6.631, 10.291], [6.294, 4.238, 12.183], [5.557, 1.257, 10.503], [2.813, 1.955, 12.587]], "held_atoms": [0, 1, 2, 3, 4, 5, 6, 7, 8, 9, 10, 11, 12, 13, 14, 15, 16, 17, 18, 19, 20, 21, 22, 23], "kicked_atoms": [81, 85], "direction_of_the_kick": [0, 0, 1], "moves_of_over_0.2_Å_by_the_end_of_the_trial_at_15.58_eV": {"O 50": [0.1, -0.05, 0.18], "Hf 56": [0.0, 0.21, -0.05], "Hf 57": [0.05, -0.02, 0.22], "O 64": [0.26, -0.17, 0.04], "O 65": [0.21, -0.22, 0.02], "O 68": [0.2, -0.42, 0.21], "O 69": [0.15, -0.09, 0.11], "O 70": [-0.12, 0.01, 0.25], "O 71": [0.35, -0.28, 0.79], "O 72": [-0.19, -0.33, -0.16], "O 73": [0.17, 0.01, 0.24], "O 75": [-0.07, 0.25, 0.1], "O 76": [0.08, -0.3, 0.31], "Hf 77": [0.12, -0.34, -0.11], "Hf 78": [-0.1, -0.11, 0.13], "Hf 81": [-1.12, 0.5, 5.92], "Hf 82": [0.07, 0.11, 0.25], "Hf 83": [-0.05, -0.28, 0.29], "Hf 84": [0.0, -0.14, 0.26], "S 85": [-1.55, 2.84, 6.35], "O 86": [-0.18, -0.06, 0.22], "S 87": [0.69, 0.57, 0.33], "S 88": [0.58, 0.16, 0.08], "S 89": [-0.49, -0.67, 0.32], "S 91": [-0.26, 0.03, 0.05], "O 92": [-0.05, -0.24, 0.01], "S 93": [0.14, -0.16, 0.14], "S 94": [0.17, -0.58, 0.07], "S 95": [-0.55, -0.48, 2.65]}}, "run_times": ["r²SCAN relaxation in VASP (96 atoms): 698 s on 16 vCPUs (AMD EPYC).", "single point in VASP (r²SCAN), 7 runs (93 to 96 atoms): 234 to 853 s each on 16 vCPUs (AMD EPYC, Intel Xeon).", "single points of a free atom or molecule in VASP, in several spin states (r²SCAN), 4 runs (2 to 3 atoms): 79 to 135 s each on 16 vCPUs (AMD EPYC, Intel Xeon).", "a leg of a r²SCAN trajectory in VASP, 9 runs (96 atoms): 471 to 5,260 s each on 16 vCPUs (AMD EPYC, Intel Xeon).", "single points in VASP (r²SCAN, r²SCAN+rVV10, PBEsol, RPBE), 2 runs (94 to 96 atoms): 265 to 619 s each on 16 vCPUs (AMD EPYC).", "single points of a free atom or molecule in VASP, in several spin states (r²SCAN, r²SCAN+rVV10, PBEsol, RPBE) (2 atoms): 185 s on 16 vCPUs (AMD EPYC).", "r²SCAN single point in VASP, with Bader's charges by critic2 (96 atoms): 228 s on 16 vCPUs (AMD EPYC).", "single points in VASP (r²SCAN, HSE06), 2 runs (94 to 96 atoms): 928 to 1,405 s each on 16 vCPUs (AMD EPYC).", "single points of a free atom or molecule in VASP, in several spin states (r²SCAN, HSE06) (2 atoms): 202 s on 16 vCPUs (Intel Xeon)."]}